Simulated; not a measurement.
{"formula": "K2ZnPb", "space_group": "Cmcm", "property": "effective masses", "method": {"name": "r²SCAN without spin–orbit coupling or phonons, as the bare bands' conductivity masses, averaged over each edge's carriers at 300 K", "program": "The DFT code and BoltzTraP2 26.3.1", "known_error": "In our tests against HSE06 with spin–orbit coupling, r²SCAN's mean masses were 8% off for the electrons of 12 semiconductors and 13% off for the holes of nine, which were mostly too light."}, "notes": ["A carrier's mass is the harmonic mean over directions.", "The distance to the next band is the least at one k-point, among the states within 0.1 eV of the edge.", "Spin–orbit coupling on its heavy atoms can change the masses markedly.", "Coordinates of k are in the reciprocal axes of the conventional cell.", "The remaining notes are on the crystal's structure and ground state.", "Without spin–orbit coupling, the gap in r²SCAN of a compound of Pb, Bi or Po can be far wider than the real one, as it is in PbTe and Bi₂Te₃."], "values": {"electron_mass_mₑ": 0.65, "electron_masses_by_direction_mₑ": {"along c": 0.4, "along a": 0.71, "along b": 1.3}, "electron_density_of_states_mass_mₑ": 0.85, "effective_density_of_conduction_states_at_300_K_per_cm3": 2e+19, "conduction_bottom_at": "near k = (0, 0.08, 0)", "distance_to_the_next_conduction_band_eV": 0.15, "hole_mass_mₑ": 0.82, "hole_masses_by_direction_mₑ": {"along a": 0.56, "along c": 0.72, "along b": 2.2}, "hole_density_of_states_mass_mₑ": 0.91, "effective_density_of_valence_states_at_300_K_per_cm3": 2.2e+19, "valence_top_at": "zone-boundary point k = (1, 0, 0)", "distance_to_the_next_valence_band_eV": 0.49}, "structure": {"cell": {"a": 10.975, "b": 8.26, "c": 6.423}, "sites": [["K", "8g", 0.1704, 0.3488, 0.25], ["Zn", "4a", 0, 0, 0], ["Pb", "4c", 0, 0.7436, 0.25]], "relaxed_in": "r²SCAN", "starting_structure": "a calculated one, made by putting other elements into a structure from the Materials Project or the Crystallography Open Database and relaxing it with the learned potential PET-OMat"}, "ground_state": {"method": "r²SCAN", "program": "dft", "energy_above_hull_meV_per_atom": 2, "magnetic_order": "none"}, "run_times": {"this_property": ["r²SCAN single point with band energies, 2 runs (8 atoms, 105 k-points): 6 s (bands at 1 k-point) and 8 s (bands at 39 k-points) on 4 vCPUs (AMD EPYC).", "r²SCAN single point with band energies, 5 runs (8 atoms, 105 k-points): from 7 s (bands at 320 k-points) to 29 s (bands at 231 k-points) on 16 vCPUs, summing to 76 s.", "BoltzTraP2, band interpolation and Boltzmann transport (8 atoms, 4 bands, 625 irreducible k-points): 12 s on 4 vCPUs (Intel Xeon).", "Together these used 22 vCPU-minutes."]}}